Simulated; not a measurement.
{"formula": "LaHf4N6", "space_group": "Cmcm", "property": "optical response and colour of a metal", "method": {"name": "r²SCAN", "program": "dft", "known_error": "In our tests on 21 metals, its reflectance near 633 nm missed the measured one by 4 percentage points in the median, but by 19 to 28 in copper, TiN and AuAl₂, and in an earlier test by 38 in VN."}, "notes": ["The spectrum is that of independent particles, without local fields or spin–orbit coupling. The free electrons' damping isn't calculated, but taken as 0.1 eV. The transitions between bands are smeared by 0.1 eV, and their lifetimes, which would smooth peaks and dips, are left out.", "A reflectance is a flat surface's at normal incidence, and the colour is that of its mirror reflection in daylight. They and ε are means over polarisations. The film is free-standing and has that mean ε, and the sunlight is AM1.5G. The sphere is far smaller than the wavelength, and a value for a range is a mean over photon energy. The dip is the lowest clear local minimum from 390 to 750 nm, and its place is only rough.", "r²SCAN misplaces the f levels of La, so the transitions from or to them are unreliable.", "The lowest plasmon is taken as the first energy at which ε₁ rises through zero with an ε₂ under 2, or under 5 if that zero is sharp. The strongest peak of energy loss can lie far higher."], "structure": {"cell": {"a": 3.218, "b": 10.665, "c": 16.536}, "sites": [["La", "4c", 0, 0.1507, 0.25], ["Hf", "8f", 0, 0.1047, 0.6349], ["Hf", "8f", 0, 0.3694, 0.5464], ["N", "4a", 0, 0, 0], ["N", "4c", 0, 0.8251, 0.25], ["N", "8f", 0, 0.2699, 0.0813], ["N", "8f", 0, 0.4683, 0.653]], "relaxed_in": "r²SCAN", "starting_structure": "a calculated one from the Alexandria database"}, "values": {"unscreened_plasma_energy_of_free_electrons_eV": 2.96, "least_unscreened_plasma_energy_over_polarisations_eV": 1.49, "polarisation_of_plasmon_and_onset": "along a", "lowest_plasmon_eV": 1.53, "interband_onset_eV": 0.65, "width_of_clear_window_above_plasmon_eV": 0.13, "reflectance_percent": {"450 nm": 24, "550 nm": 18, "633 nm": 14, "650 nm": 13}, "permittivity_at_633_nm": {"ε1": 4.7, "ε2": 0.92}, "dip_in_reflectance": {"wavelength_nm": 700, "reflectance_percent": 10}, "interband_ε2": {"0.5 eV": 11, "0.75 eV": 16, "1 eV": 8.9, "1.25 eV": 5.7, "1.5 eV": 1.7, "2 eV": 0.8, "3 eV": 1.3, "5 eV": 7.9}, "colour_CIELAB": {"L*": 49, "a*": -2, "b*": -12, "C*": 12}, "sunlight_absorbed_by_an_opaque_piece_percent": 66, "daylight_through_a_10_nm_film_percent": 85, "width_of_hyperbolic_range_eV": 0.52, "absorption_of_a_small_sphere_in_water_um2_per_um3": {"400 to 700 nm": 2.4, "700 to 1350 nm": 16}, "mean_interband_ε2_from_800_to_2500_nm": 9.3}, "ground_state": {"method": "r²SCAN", "program": "dft", "energy_above_hull_meV_per_atom": 0, "magnetic_order": "none"}, "notes_on_the_results": {"notes": ["The free electrons' plasma energy is 2.96 eV (4.5 along a, 2.1 along b and 1.5 along c). The plasmon is given for light polarised along a, where the crystal conducts best. With the transitions between bands, the lowest plasmon lies at 1.53 eV, where that polarisation's ε₁ rises through zero and ε₂, with the free electrons' part, is 1.4. By axis, the lowest plasmons are: 1.53 eV along a, 1.70 eV (a zero at 0.31 eV is too damped) along b and none under 8 eV (a zero at 0.34 eV is too damped) along c.", "Up to 8 eV, the mean ε₂ of the transitions between bands has local peaks of 16 at 0.7 eV, 8.6 at 3.8 eV and 8.3 at 4.6 eV. For light polarised along a, the ε₂ of the transitions between bands first reaches 1 at 0.65 eV. It stays under 1 from the plasmon up to 1.66 eV, which is a clear window of 0.13 eV.", "At 633 nm, by axis, ε is 3.4 + 1.4i along a, 3.3 + 0.51i along b and 7.4 + 0.89i along c. Depending on the polarisation, it reflects 11% along a, 9% along b and 22% along c, a contrast of 13 points.", "Between 0.5 and 5 eV, a small sphere of it in water absorbs with its most prominent peak at 1.58 eV, where its cross-section for each volume is 73 μm² per μm³ and ε is −3.3 + 0.79i for the polarisation that absorbs most. The sphere's plasmon needs ε₁ near −3.5 and a small ε₂.", "From 1.15 eV to 1.67 eV the crystal is hyperbolic: ε₁ is negative for one polarisation and positive for another, and in both larger in size than ε₂. The loss matters least at 1.58 eV, where ε is 0.59 + 1.4i along a, −3.3 + 0.79i along b and 5.9 + 1.4i along c. Its lower end is set by the positive ε₁, and just beyond it ε is 3.2 + 3.3i along c. Its upper end is set by the negative ε₁, and just beyond it ε is −0.43 + 0.48i along b."]}, "run_times": {"this_property": ["r²SCAN single point with independent-particle optics (22 atoms, 216 k-points, 108-point k-mesh for the optics, 302 bands, k·p interpolation between the k-points): 62 s on 16 vCPUs (AMD EPYC)."]}}